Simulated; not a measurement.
{"formula": "Na4MgNi4O10", "space_group": "P1", "property": "band gap", "method": {"name": "HSE06, without phonons or spin–orbit coupling", "program": "dft", "known_error": "In our tests on 44 magnetic insulators of 3d metals, HSE06 missed the measured gap, mostly an edge of absorption, by 0.7 eV on average, and was usually too wide."}, "notes": ["The least direct gap is taken within one spin.", "HSE06's band edges were sought on its k-mesh, at points where the ground state's bands lie at or near their edges, and where its own levels pointed to a narrower gap. So a place that symmetry doesn't fix is usually taken from those bands, and is only rough.", "HSE06 can hold up moments and open a false gap in a compound that is really a metal, as many with one d electron or a mixed valence are.", "Coordinates of k are in the reciprocal axes of the conventional cell.", "The remaining notes are on the crystal's structure and ground state.", "r²SCAN+U can choose the wrong magnetic order, or give one to a crystal that really has none."], "caution": "The crystal's structure or ground state is in some doubt; see the notes after the results.", "structure": {"cell": {"a": 4.966, "b": 6.27, "c": 6.96, "alpha": 109.45, "beta": 96.54, "gamma": 104.39}, "sites": [["Na", "1a", 0, 0, 0], ["Na", "1a", 0.1949, 0.4328, 0.4415], ["Na", "1a", 0.5845, 0.1939, 0.2041], ["Na", "1a", 0.787, 0.6286, 0.6313], ["Mg", "1a", 0.3952, 0.3136, 0.8164], ["Ni", "1a", 0.1921, 0.9149, 0.4149], ["Ni", "1a", 0.5918, 0.7105, 0.2171], ["Ni", "1a", 0.7924, 0.1202, 0.6158], ["Ni", "1a", 0.9904, 0.5115, 0.0224], ["O", "1a", 0.0697, 0.4416, 0.7559], ["O", "1a", 0.0843, 0.9928, 0.6731], ["O", "1a", 0.2833, 0.8192, 0.148], ["O", "1a", 0.2966, 0.4114, 0.1118], ["O", "1a", 0.505, 0.8003, 0.4835], ["O", "1a", 0.5048, 0.239, 0.5341], ["O", "1a", 0.7024, 0.6353, 0.9592], ["O", "1a", 0.7303, 0.2123, 0.9125], ["O", "1a", 0.8771, 0.0101, 0.32], ["O", "1a", 0.8776, 0.5833, 0.2837]], "relaxed_in": "r²SCAN+U (U = 2.4 eV on Ni)", "starting_structure": "a calculated one from the Materials Project"}, "values": {"band_gap_eV": 1.89, "gap_type": "indirect", "valence_top_at": "zone-boundary point k = (0, 0.5, −0.5)", "conduction_bottom_at": "near k = (−0.41, 0.49, 0.17)", "least_direct_gap_eV": 1.96, "least_direct_gap_at": "near k = (−0.42, 0.48, 0.15)", "sizes_of_the_largest_moments_within_atomic_spheres_μB": {"Ni": 0.89}}, "ground_state": {"method": "r²SCAN+U", "program": "dft", "energy_above_hull_meV_per_atom": 11, "band_gap_eV": 0.53, "magnetic_order": "ferromagnetic", "kind_of_order_is_decided_in_this_method": false}, "notes_on_the_results": {"notes": ["Both edges belong to the majority spin.", "The remaining notes are on the crystal's structure and ground state.", "Learned potentials relaxed some other structures of this formula and put them higher, and DFT didn't calculate them, so one may still be lower.", "The magnetic order is undecided, since the lowest states are too close to rank with confidence.", "The gap depends on the order: in r²SCAN+U and on the same k-points, another state, with opposed spins and no net moment, has a gap that is 0.13 eV wider."]}, "run_times": {"this_property": ["HSE06 single point with band energies (19 atoms, 45 k-points, bands at 9 k-points, spin-polarised): 80 s on 16 vCPUs (AMD EPYC)."]}}